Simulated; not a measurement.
{"material": "Al0.67Sc0.33N with Be on 6.25% of the cation sites and compensating vacancies on 2.08% of the N sites, stress-free", "series": ["Wurtzites with 3 Be on cation sites and 1 anion vacancy, in a cell of 48 formula units, stress-free: the host changes", "Al0.67Sc0.33N with 3 X on cation sites and 1 anion vacancy, in a cell of 48 formula units, stress-free: the element X changes", "Al0.67Sc0.33N with 3n Be on cation sites and n anion vacancies, in a cell of 48 formula units, stress-free: the number n changes"], "method": "Plane-wave PAW DFT in our DFT code, with static nuclei, in a neutral periodic cell of 48 formula units, Al29Sc16Be3N47. Structures were searched with the learned potential PET-MAD, which also proposed the steps, and relaxed on r²SCAN+rVV10's forces at the k-point (¼, ¼, ¼). Values in r²SCAN, PBEsol and LDA are each relaxed again in that functional, on its own lattice, and HSE06's are single points on the r²SCAN+rVV10 structures. Energies, gaps and charges are taken on four k-points that include Γ, after a search for lower electronic states, which also tries spin in the main method, and in the others if the gap is narrow. A gap is between the last filled and the first empty level there, a defect's included. The smooth cutoff is centred at 570 eV, or 510 eV in HSE06. The cell's size and c/a are free, and it keeps its hexagonal shape. The cations are in one fixed quasi-random arrangement. Coordinations are Hoppe's effective ones, with their weighted bond lengths. The dopants' and vacancies' sites aren't searched again in the reversed state, so it can differ in energy. Uniform reversal is a climbing elastic band on which the columns of atoms along c are held in step. The atoms are otherwise free. A barrier is its top over the starting state. That top wasn't tested for a second unstable direction, so a lower way may lie beside it. The polarisation is half the charge that a reversal moves along c, by Berry phases. Those phases, and the images' and the reversed state's energies, are at (¼, ¼, ¼). The steepest slope is the field along c at which the band's own path would run downhill throughout. Nothing is relaxed in a field, so it only estimates the intrinsic coercive field. Real films switch by nuclei and moving walls, at lower fields. The free path holds no atoms, and its barrier depends on the cell's size. It was searched with PET-MAD, on which its way between the saddles rests. The other methods have only the saddle that is highest in the main one.", "known_errors": ["The checks against measurements give mean differences, for r²SCAN+rVV10 unless another method is named. Our marks were set beforehand. A value's is in brackets, and changes between compositions or stresses have to be within 50% of their size, with 80% going the right way.", "The polarisation, against the remanent one of AlScN, AlBN, AlYN, AlGdN, GaScN and ZnMgO films: 7% off on 15 values (mark 10%); the changes are 37% off; 6 of 6 go the right way. This met our marks.", "The steepest slope of a uniform reversal's energy against its polarisation, in stress-free cells, against alloy films' coercive fields: 4.0 times as large on 9 values (mark 50%). This missed our marks. In clamped AlScN it's 6 times. Films switch by nuclei and moving walls.", "That slope's relative changes, against those of coercive fields: the changes are 39% off; 12 of 14 go the right way. This met our marks.", "Barriers have no measured values. Other dopants weren't checked, nor the effects of vacancies.", "VASP's r²SCAN+rVV10 differs by 1% on 6 barriers (of 228 meV per formula unit on average).", "In undoped crystals, on 24 barriers (of 409 meV per formula unit on average), the differences from the RPA are 3% for r²SCAN+rVV10, 4% for r²SCAN, 8% for PBEsol, 4% for LDA and 2% for HSE06.", "The free path is searched twice, the second time harder, and the lower sound one is kept. ", "Our DFT code warns that the Berry phases' mesh is coarse, but 2×2×4 k-points changed 7 polarisations by 0.2% at most.", "Another quasi-random arrangement of the dopants changed 12 uniform barriers by 4% on average, and 19 meV per formula unit at most."], "doubts": ["Some of these results are doubtful; see the notes after them."], "starting_state": {"r²SCAN+rVV10": {"a_A": 3.253, "c_A": 4.981, "c_over_a": 1.531, "mean_u": 0.3968, "least_and_most_buckling_of_a_column_A": [0.03, 0.76], "volume_per_cation_site_A3": 22.82, "by_element": {"Al": {"coordination": 3.9, "bond_A": 1.901, "bader_charge_e": 2.49}, "Sc": {"coordination": 3.9, "bond_A": 2.073, "bader_charge_e": 1.88}, "Be": {"coordination": 3.0, "bond_A": 1.728, "bader_charge_e": 1.72}, "N": {"coordination": 3.7, "bond_A": 1.924, "bader_charge_e": -2.29}}}, "gap_eV": {"r²SCAN+rVV10": 2.46, "HSE06": 3.2}}, "uniform_reversal": {"by the layered hexagonal structure": {"motion": "Each buckled layer flattens, and buckles the other way.", "barrier_meV_per_formula_unit": {"r²SCAN+rVV10": 101.0, "PBEsol": 66.9, "LDA": 60.0, "HSE06": 101.4}, "polarisation_uC_per_cm2": {"r²SCAN+rVV10": 105.9, "PBEsol": 103.3, "LDA": 103.0}, "steepest_slope_as_a_field_there_and_back_MV_per_cm": {"r²SCAN+rVV10": [13.6, 11.6], "PBEsol": [9.9, 7.3], "LDA": [9.2, 6.5]}, "reversed_state's_energy_meV_per_formula_unit": {"r²SCAN+rVV10": 32.2, "PBEsol": 28.6, "LDA": 28.4}, "r²SCAN+rVV10": {"anions'_mean_travel_against_the_cations_A": 1.017, "effective_charge_of_an_anion_over_that_travel_e": -3.03, "images": {"charge_switched_uC_per_cm2": [0.0, 6.3, 15.4, 28.6, 47.4, 72.8, 107.6, 141.1, 162.7, 180.2, 193.7, 204.1, 211.8], "energy_meV_per_formula_unit": [0.0, 5.1, 21.1, 46.0, 71.2, 86.6, 93.5, 100.2, 93.4, 75.1, 53.5, 37.7, 32.2], "largest_force_left_eV_per_A": 0.04}}, "top": {"r²SCAN+rVV10": {"a_A": 3.389, "c_A": 4.389, "c_over_a": 1.295, "mean_u": 0.5296, "least_and_most_buckling_of_a_column_A": [-0.2, 0.08], "volume_per_cation_site_A3": 21.83, "by_element": {"Al": {"coordination": 4.2, "bond_A": 1.946, "bader_charge_e": 2.5}, "Sc": {"coordination": 4.6, "bond_A": 2.096, "bader_charge_e": 1.87}, "Be": {"coordination": 3.0, "bond_A": 1.778, "bader_charge_e": 1.73}, "N": {"coordination": 4.1, "bond_A": 1.972, "bader_charge_e": -2.29}}}, "gap_eV": {"r²SCAN+rVV10": 1.01, "HSE06": 1.62}}}}, "lowest_free_path_found": {"search": "PET-MAD relaxed 10 paths, towards 1 reversed state. The one that was kept, by its r²SCAN+rVV10 top, began as the route by the layered hexagonal structure, taken by single columns. It has 18 high summits in PET-MAD, of which r²SCAN+rVV10 refined 1.", "barrier_meV_per_formula_unit": {"r²SCAN+rVV10": 53.7, "r²SCAN": 52.4, "PBEsol": 49.4, "LDA": 49.4, "HSE06": 50.8}, "r²SCAN+rVV10": {"barrier_eV_per_cell": 2.58, "barrier_over_the_lowest_uniform_one": 0.53, "columns_at_the_top": {"under a fifth of the way": 12, "on their way": 2, "over four fifths of the way": 10}}, "top": {"r²SCAN+rVV10": {"a_A": 3.275, "c_A": 4.949, "c_over_a": 1.511, "mean_u": 0.4856, "least_and_most_buckling_of_a_column_A": [-0.63, 0.76], "volume_per_cation_site_A3": 22.98, "by_element": {"Al": {"coordination": 3.9, "bond_A": 1.897, "bader_charge_e": 2.49}, "Sc": {"coordination": 3.9, "bond_A": 2.079, "bader_charge_e": 1.88}, "Be": {"coordination": 3.3, "bond_A": 1.746, "bader_charge_e": 1.72}, "N": {"coordination": 3.6, "bond_A": 1.923, "bader_charge_e": -2.29}}}, "gap_eV": {"r²SCAN+rVV10": 2.34, "HSE06": 3.06}}}, "changes": {"from": "AlN with Sc on 33.3% of the cation sites, stress-free", "the barrier to uniform reversal by the layered hexagonal structure, in meV per formula unit": {"r²SCAN+rVV10": 19.2, "PBEsol": 14.2, "LDA": 14.0, "HSE06": 21.1, "methods_agree_on_the_sign": "yes among these, but there is no value in r²SCAN"}, "the barrier on the lowest free path found, in meV per formula unit": {"r²SCAN+rVV10": -6.3, "r²SCAN": -5.7, "HSE06": -6.1, "methods_agree_on_the_sign": "yes"}, "the polarisation that reverses by the layered hexagonal structure, in μC/cm²": {"r²SCAN+rVV10": -4.6, "PBEsol": -5.1, "LDA": -5.6, "methods_agree_on_the_sign": "yes among these, but there is no value in r²SCAN"}}, "r²SCAN+rVV10_structure_at_the_top_by_the_layered_hexagonal_structure": {"cell_A": [[10.168, 0.0, 0.0], [0.0, 11.741, 0.0], [0.0, 0.0, 8.779]], "fractional_positions": {"Al": "0.0024 0.0052 0.9590; 0.1643 0.2512 0.9608; 0.0050 0.1603 0.2139; 0.9955 0.0061 0.4703; 0.1593 0.2487 0.4694; 0.9945 0.1722 0.7175; 0.1518 0.4141 0.7091; 0.1581 0.9201 0.2206; 0.9905 0.5016 0.4692; 0.9898 0.6654 0.7222; 0.1607 0.9196 0.7086; 0.3305 0.1673 0.2168; 0.5043 0.4164 0.2129; 0.5076 0.2503 0.4613; 0.3329 0.4968 0.9594; 0.5049 0.7440 0.9575; 0.5061 0.9154 0.2206; 0.5103 0.7505 0.4727; 0.5100 0.9149 0.7106; 0.8386 0.2229 0.9717; 0.6705 0.1615 0.2218; 0.6742 0.9978 0.4636; 0.8359 0.2475 0.4604; 0.6764 0.1668 0.7121; 0.8432 0.9183 0.2251; 0.6736 0.4978 0.4847; 0.8375 0.7489 0.4604; 0.6793 0.6685 0.7112; 0.8371 0.9184 0.7058", "Sc": "0.1622 0.4150 0.2236; 0.9944 0.4980 0.9642; 0.1620 0.7543 0.9699; 0.1512 0.7490 0.4641; 0.3341 0.9960 0.9707; 0.5055 0.2532 0.9792; 0.3375 0.9992 0.4661; 0.3332 0.1695 0.7177; 0.5141 0.4143 0.7254; 0.3370 0.6677 0.2192; 0.3368 0.4921 0.4755; 0.3340 0.6707 0.7177; 0.6716 0.9955 0.9702; 0.8291 0.4154 0.2432; 0.8319 0.7547 0.9718; 0.6709 0.6622 0.2218", "Be": "0.9954 0.6724 0.2035; 0.8350 0.4173 0.7124; 0.6283 0.5252 0.9418", "N": "0.0002 0.0043 0.2399; 0.1634 0.2371 0.2390; 0.9927 0.1692 0.4873; 0.1475 0.4120 0.4823; 0.9978 0.0062 0.7263; 0.1524 0.2537 0.7288; 0.0069 0.1656 0.9804; 0.1714 0.4122 0.9791; 0.9908 0.5191 0.2284; 0.1507 0.7544 0.2266; 0.9829 0.6566 0.5030; 0.1538 0.9263 0.4800; 0.9850 0.4898 0.7301; 0.1536 0.7584 0.7280; 0.9971 0.6625 0.9606; 0.1547 0.9271 0.9867; 0.3372 0.9997 0.2293; 0.5038 0.2478 0.2345; 0.3352 0.1805 0.4770; 0.5178 0.4095 0.4847; 0.3360 0.9881 0.7275; 0.5171 0.2401 0.7327; 0.3235 0.1740 0.9868; 0.5057 0.4318 0.9787; 0.3431 0.4898 0.2323; 0.5054 0.7595 0.2425; 0.3423 0.6712 0.4800; 0.5174 0.9132 0.4839; 0.3203 0.4896 0.7303; 0.5176 0.7532 0.7255; 0.3435 0.6607 0.9755; 0.5041 0.9004 0.9848; 0.6704 0.9986 0.2390; 0.8401 0.2387 0.2172; 0.6755 0.1664 0.4764; 0.8333 0.4085 0.4684; 0.6746 0.0029 0.7239; 0.8334 0.2595 0.7545; 0.6758 0.1662 0.9941; 0.6586 0.4913 0.2390; 0.8504 0.7550 0.2345; 0.6733 0.6634 0.4865; 0.8372 0.9169 0.4777; 0.6927 0.5041 0.7324; 0.8322 0.7588 0.7281; 0.6581 0.6582 0.9767; 0.8500 0.9271 0.9895"}}, "notes_on_the_results": {"doubts": ["In r²SCAN, the reversed state of the route by the layered hexagonal structure had 1 of its 24 columns turn back. It ended with a mean buckling of 0.5 Å the reversed way, 0 columns flat, and its atoms 0.14 Å rms sideways from their sites."]}, "run_times": ["one route's r²SCAN+rVV10 relaxations and elastic bands in our DFT code, with starts and steps from PET-MAD (95 atoms): 1,763 s on 8 vCPUs (Intel Xeon).", "a search for paths with PET-MAD, and its r²SCAN+rVV10 saddles in our DFT code, 2 runs (95 atoms): 3,068 to 4,540 s each on 16 vCPUs (Intel Xeon).", "r²SCAN+rVV10 single points in our DFT code, with a search for lower electronic states and Bader charges (95 atoms): 1,728 s on 8 vCPUs (Intel Xeon).", "the phases, bands and saddle relaxed again in r²SCAN, in our DFT code, with steps from PET-MAD (95 atoms): 472 s on 8 vCPUs (Intel Xeon).", "r²SCAN single points in our DFT code, with a search for lower electronic states (95 atoms): 293 s on 8 vCPUs (AMD EPYC 9755).", "the phases, bands and saddle relaxed again in PBEsol, in our DFT code, with steps from PET-MAD (95 atoms): 1,459 s on 8 vCPUs (Intel Xeon).", "PBEsol single points in our DFT code, with a search for lower electronic states (95 atoms): 125 s on 8 vCPUs (Intel Xeon).", "the phases, bands and saddle relaxed again in LDA, in our DFT code, with steps from PET-MAD (95 atoms): 2,615 s on 8 vCPUs (Intel Xeon).", "LDA single points in our DFT code, with a search for lower electronic states (95 atoms): 101 s on 8 vCPUs (Intel Xeon).", "HSE06 single points in our DFT code, with a search for lower electronic states (95 atoms): 2,509 s on 16 vCPUs (AMD EPYC).", "r²SCAN+rVV10 single points in our DFT code, with a search for lower electronic states and Berry phases (95 atoms): 574 s on 8 vCPUs (Intel Xeon).", "PBEsol single points in our DFT code, with a search for lower electronic states and Berry phases (95 atoms): 173 s on 8 vCPUs (Intel Xeon).", "LDA single points in our DFT code, with a search for lower electronic states and Berry phases (95 atoms): 191 s on 8 vCPUs (Intel Xeon)."]}